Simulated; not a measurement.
{"formula": "Bi2AlSe2BrCl4", "space_group": "P-1", "property": "surface energy and band edges", "of": {"face": "(1 0 1)", "termination": "half a plane of Br, with Cl at 1.41 Å beneath it as cut"}, "method": {"name": "r²SCAN+rVV10 on a slab, with HSE06 for the band edges that are marked so", "program": "dft", "known_error": "In our tests on ten faces, ionisation energies were on average 0.4 eV off in HSE06 and 0.8 in r²SCAN, and up to 1.1 and 1.7 too low (MgO), and seven faces' affinities 0.3 and 0.4 eV off on average, and up to 0.9 and 1.2; the surface energy is untested."}, "notes": ["The band edges are the crystal's own, and leave out the face's states in the gap.", "Layers, chains or molecules can stay where the learned potential left them, with forces under the limit, so the outer atoms' moves are unsure.", "The cut leaves half of one plane on each side, and a face that ends in a whole plane can have very different values.", "The cut breaks 4.3 Bi–Br (3.17 to 3.23 Å) bonds per nm², for the two new faces together.", "The slab is bare and stoichiometric. A learned potential (PET-OMat) chose its cut and starting positions, from which r²SCAN+rVV10 relaxed it, with its middle held. A reconstruction may have been missed.", "The remaining notes are on the crystal's structure and ground state.", "Without spin–orbit coupling, the gap in r²SCAN+rVV10 of a compound of Pb, Bi or Po can be far wider than the real one, as it is in PbTe and Bi₂Te₃.", "With spin–orbit coupling a gap in r²SCAN+rVV10 is usually too narrow, so it needn't be nearer the real one than the gap without."], "values": {"surface_energy_J_per_m2": 0.22, "ionisation_energy_eV": 6.77, "electron_affinity_eV": 5.3, "ionisation_energy_hse06_eV": 7.05, "electron_affinity_hse06_eV": 5.23, "gap_at_face_eV": 0.81, "filled_surface_states_above_valence_top_eV": 0.4, "empty_surface_states_below_conduction_bottom_eV": 0.26, "tensile_surface_stress_averaged_over_directions_N_per_m": 0.1, "outer_atoms_move_out_from_slab_middle_A": {"Br": 0.07}}, "structure": {"cell": {"a": 6.827, "b": 8.217, "c": 11.319, "alpha": 68.86, "beta": 73.73, "gamma": 72.49}, "sites": [["Bi", "2i", 0.2786, 0.1208, 0.1235], ["Bi", "2i", 0.2788, 0.6133, 0.1309], ["Al", "2i", 0.1646, 0.2285, 0.4624], ["Se", "2i", 0.4316, 0.7103, 0.8652], ["Se", "2i", 0.4392, 0.2104, 0.8562], ["Br", "1a", 0, 0, 0], ["Br", "1c", 0, 0.5, 0], ["Cl", "2i", 0.051, 0.1534, 0.6668], ["Cl", "2i", 0.0604, 0.6487, 0.6618], ["Cl", "2i", 0.3353, 0.9888, 0.4095], ["Cl", "2i", 0.3493, 0.4229, 0.4154]], "relaxed_in": "r²SCAN+rVV10", "starting_structure": "a measured one from the Crystallography Open Database", "slab": {"atoms": 120, "thickness_A": 17.9, "surface_cell": {"a": 8.22, "b": 22.93, "gamma": 79.8}}}, "ground_state": {"method": "r²SCAN+rVV10", "program": "dft", "energy_above_hull_meV_per_atom": 0, "magnetic_order": "none"}, "notes_on_the_results": {"notes": ["The values leave out spin–orbit coupling, which takes the crystal's gap from 1.47 to 0.80 eV, and can move both band edges.", "Another cut of this face gives 0.18 J/m², as the mean of its two sides."]}, "run_times": {"this_property": ["The learned potential PET-OMat, first guess at the structure, which DFT may not use (20 atoms): 10 s on 4 vCPUs (Intel Xeon).", "The learned potential PET-OMat, screening and relaxations of candidate slabs, 3 runs (at most 128 atoms): from 2.2 min (1 face) to 8.5 min (16 faces) on 16 vCPUs, summing to 14 min.", "r²SCAN+rVV10 relaxation in a fixed cell, 2 runs (cell with vacuum): 4 s (20 atoms, 6 k-points, 9 steps) and 6 s (80 atoms, 2 k-points, 6 steps) on one H100 GPU.", "r²SCAN+rVV10 single point, 3 runs: from 16 s (20 atoms, 3×3×3 k-mesh) to 44 s (40 atoms, 20 k-points) on 4 vCPUs (Intel Xeon), summing to 88 s.", "r²SCAN+rVV10 single point (80 atoms, 4 k-points, cell with vacuum): 5 s on one H100 GPU.", "r²SCAN+rVV10 relaxation in a fixed cell, 8 runs (cell with vacuum): from 35 s (40 atoms, 6 k-points, 8 steps) to 3.1 min (120 atoms, 3 k-points, 8 steps) on 16 vCPUs (AMD EPYC), summing to 18 min.", "r²SCAN+rVV10 single point, 15 runs: from 15 s (40 atoms, 16 k-points) to 2.8 min (120 atoms, 8 k-points, cell with vacuum) on 16 vCPUs (AMD EPYC), summing to 16 min.", "r²SCAN+rVV10 single point (20 atoms, 4 k-points, cell with vacuum): 21 s on 4 vCPUs (AMD EPYC).", "r²SCAN+rVV10 single point with band energies, 7 runs: from 7 s (20 atoms, 18 k-points, bands at 1 k-point) to 7.6 min (120 atoms, 4 k-points, bands at 14 k-points, cell with vacuum) on 16 vCPUs (AMD EPYC), summing to 22 min.", "HSE06 single point with band energies (20 atoms, 30 k-points, bands at 2 k-points): 30 s on 32 vCPUs (AMD EPYC).", "HSE06 single point, 5 runs (cell with vacuum): from 37 s (20 atoms, 4 k-points) to 3.9 min (80 atoms, 2 k-points) on 16 vCPUs (AMD EPYC), summing to 14 min.", "Together these used 23 vCPU-hours and 15 s of an H100.", "These runs were for 5 cuts of its faces together."]}}